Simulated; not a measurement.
{"formula": "YNi4Pt", "space_group": "F-43m", "property": "orbital make-up of the electronic states", "method": {"name": "r²SCAN, with Löwdin's projections of the states", "program": "our DFT code", "known_error": "In our tests on 61 crystals, our DFT code and VASP agreed within 0.05 eV on a centre and 1 point on a share nine times in ten, but another choice of orbitals often changes a share by 10 to 60% of itself, and typically moves a centre by 0.1 eV, or by 0.3 for an early metal's d and 0.7 for a metal's p."}, "notes": ["Our DFT code projects the states on free atoms' orbitals, made orthogonal by Löwdin's method, and our own script averages over energy, so counts and shares are approximate.", "A shell's centre is the mean energy of the middle 80% of its filled states, over all its element's atoms, and its marks are the means around their 10% and 90% points. Its count includes its share of the bonds, so a formally empty shell has one too.", "Energies are from the Fermi level, and states are counted down to −12 eV, or −17 for Y 4d. A shell may have gaps between its marks, so its centre is a mean and needn't be a level. Weight in a distant band can pull a mark far out, and the centre too.", "Densities of states are of both spins, and are converged to about 5%, except beside narrow peaks and in dips. Those at the Fermi level are averaged over about 0.1 eV, so beside a steep edge they take in its tail.", "The rest of the states lies in shells that aren't named, such as most elements' outer s, or in no orbital, as between the atoms. Most metals' empty p shells aren't projected on, so their neighbours' counts and shares take in part of that weight.", "The d shell of Y is wide enough to take in part of the neighbours' states, so its weight in the filled states and at the Fermi level can be too high.", "These states are calculated without spin–orbit coupling, which would split Pt 5d.", "The remaining notes are on the crystal's structure and ground state.", "r²SCAN can give a metal moments that are too large, or that the real one lacks, and can choose the wrong order."], "values": {"filled_shells": {"Y 4d": {"electrons_per_atom": 2.4, "centre_eV": -2.81, "lower_mark_eV": -5.1, "upper_mark_eV": -0.5}, "Ni 3d": {"electrons_per_atom": 8.8, "centre_eV": -1.77, "lower_mark_eV": -3.6, "upper_mark_eV": -0.5}, "Pt 5d": {"electrons_per_atom": 9.0, "centre_eV": -3.06, "lower_mark_eV": -4.5, "upper_mark_eV": -0.8}}, "states_at_the_fermi_level_per_eV_per_atom": 1.02, "mean_states_per_eV_per_atom_in_ranges_from_the_fermi_level": {"−1.5 to 0 eV": 2.09, "−0.3 to 0 eV": 1.21, "0 to 0.3 eV": 0.69, "0 to 1.5 eV": 0.52}, "shares_at_the_fermi_level_percent": {"Ni 3d": 73, "Pt 5d": 10, "Y 4d": 7, "the rest": 10}, "states_at_the_fermi_level_per_eV_per_atom_of_its_element": {"Y 4d": 0.44, "Ni 3d": 1.13, "Pt 5d": 0.59}}, "structure": {"cell": {"a": 6.874}, "sites": [["Y", "4a", 0, 0, 0], ["Ni", "16e", 0.6228, 0.6228, 0.6228], ["Pt", "4c", 0.25, 0.25, 0.25]], "relaxed_in": "r²SCAN", "starting_structure": "a calculated one from the Alexandria database"}, "ground_state": {"method": "r²SCAN", "program": "our DFT code", "energy_above_hull_meV_per_atom": 99, "magnetic_order": "ferromagnetic"}, "notes_on_the_results": {"notes": ["Within 1.5 eV of the Fermi level the density of states, per eV and atom and averaged over about 0.1 eV, is highest (3.17) at −0.95 eV. It stays above half of that from −1.38 to −0.28 eV. Within 1.5 eV of the Fermi level it is lowest (0.41) at +0.95 eV.", "The remaining notes are on the crystal's structure and ground state.", "The crystal lies 99 meV per atom above another structure of this formula, one built by analogy with a form of LaNi₄Pt, in space group Cmmm."]}, "run_times": {"this_property": ["Our DFT code, r²SCAN single point with density of states (6 atoms, 9×9×9 k-mesh, 17×17×17 k-mesh for the density of states, spin-polarised): 1.8 min on 4 vCPUs (Intel Xeon)."]}}